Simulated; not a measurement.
{"formula": "C22H10Cl4N2", "space_group": "P-1", "property": "electric field gradients and quadrupole couplings", "method": {"name": "r²SCAN+rVV10", "program": "dft", "known_error": "In our tests on 74 crystals, 83 quadrupole couplings of various elements lay typically 10% from the measured ones, and within 25% four times in five, though small ones can be far off."}, "notes": ["The gradients are for atoms at rest. Vzz is the tensor's principal value of largest size. A coupling is the size of eQVzz/h, for the isotope's tabulated quadrupole moment Q (Stone, IAEA, INDC(NDS)-0833, 2021). A site's number counts its element's sites in the structure's order.", "Our tests had no ²H, and no ¹⁴N in a molecule. Where water or a CH₃, NH₃ or NH₄ group turns, a measured coupling is an average, and can be far smaller."], "caution": "Some of these results are doubtful; see the notes after them.", "structure": {"cell": {"a": 7.146, "b": 8.536, "c": 8.716, "alpha": 66.1, "beta": 70.74, "gamma": 75.93}, "sites": [["C", "2i", -0.0023, 0.4512, 0.1759], ["C", "2i", -0.0027, 0.3963, 0.3529], ["C", "2i", 0.0845, 0.383, 0.9117], ["C", "2i", 0.0845, 0.3315, 0.0857], ["C", "2i", 0.0825, 0.2346, 0.4356], ["C", "2i", 0.1713, 0.1645, 0.1757], ["C", "2i", 0.1724, 0.1182, 0.3452], ["C", "2i", 0.3342, 0.8467, 0.8654], ["C", "2i", 0.4167, 0.6716, 0.9331], ["C", "2i", 0.4289, 0.5992, 0.1063], ["C", "2i", 0.4884, 0.5716, 0.8262], ["H", "2i", 0.0748, 0.5142, 0.5789], ["H", "2i", 0.0841, 0.1934, 0.5704], ["H", "2i", 0.1498, 0.292, 0.844], ["H", "2i", 0.2374, 0.076, 0.1056], ["H", "2i", 0.2415, 0.9916, 0.4131], ["N", "2i", 0.2683, 0.9897, 0.81], ["Cl", "2i", 0.3414, 0.724, 0.2326], ["Cl", "2i", 0.4743, 0.6612, 0.6158]], "relaxed_in": "r²SCAN+rVV10", "starting_structure": "a measured one from the Crystallography Open Database"}, "values": {"sites": {"C1": {"Vzz_1e21_V_per_m2": 2.86, "asymmetry": 0.17}, "C2": {"Vzz_1e21_V_per_m2": 2.82, "asymmetry": 0.33}, "C3": {"Vzz_1e21_V_per_m2": 2.91, "asymmetry": 0.11}, "C4": {"Vzz_1e21_V_per_m2": 2.89, "asymmetry": 0.16}, "C5": {"Vzz_1e21_V_per_m2": 3.11, "asymmetry": 0.19}, "C6": {"Vzz_1e21_V_per_m2": 2.92, "asymmetry": 0.28}, "C7": {"Vzz_1e21_V_per_m2": 3.04, "asymmetry": 0.21}, "C8": {"Vzz_1e21_V_per_m2": -3.13, "asymmetry": 0.04}, "C9": {"Vzz_1e21_V_per_m2": -1.08, "asymmetry": 0.19}, "C10": {"Vzz_1e21_V_per_m2": -2.39, "asymmetry": 0.94}, "C11": {"Vzz_1e21_V_per_m2": -2.34, "asymmetry": 0.85}, "H1": {"Vzz_1e21_V_per_m2": 2.86, "asymmetry": 0.07, "isotope": "2H", "quadrupole_coupling_size_MHz": 0.198, "highest_NQR_line_MHz": 0.152}, "H2": {"Vzz_1e21_V_per_m2": 2.82, "asymmetry": 0.06, "isotope": "2H", "quadrupole_coupling_size_MHz": 0.195, "highest_NQR_line_MHz": 0.149}, "H3": {"Vzz_1e21_V_per_m2": 2.76, "asymmetry": 0.08, "isotope": "2H", "quadrupole_coupling_size_MHz": 0.191, "highest_NQR_line_MHz": 0.147}, "H4": {"Vzz_1e21_V_per_m2": 2.85, "asymmetry": 0.07, "isotope": "2H", "quadrupole_coupling_size_MHz": 0.197, "highest_NQR_line_MHz": 0.151}, "H5": {"Vzz_1e21_V_per_m2": 2.89, "asymmetry": 0.06, "isotope": "2H", "quadrupole_coupling_size_MHz": 0.2, "highest_NQR_line_MHz": 0.153}, "N": {"Vzz_1e21_V_per_m2": -8.36, "asymmetry": 0.09, "isotope": "14N", "quadrupole_coupling_size_MHz": 4.13, "highest_NQR_line_MHz": 3.2}, "Cl1": {"Vzz_1e21_V_per_m2": 37.4, "asymmetry": 0.19, "Vzz_axis": "towards a neighbouring C", "isotope": "35Cl", "quadrupole_coupling_size_MHz": 73.8, "highest_NQR_line_MHz": 37.1}, "Cl2": {"Vzz_1e21_V_per_m2": 38.2, "asymmetry": 0.14, "Vzz_axis": "towards a neighbouring C", "isotope": "35Cl", "quadrupole_coupling_size_MHz": 75.5, "highest_NQR_line_MHz": 37.9}}}, "ground_state": {"method": "r²SCAN+rVV10", "program": "dft", "energy_above_hull_meV_per_atom": 347, "magnetic_order": "none"}, "notes_on_the_results": {"notes": ["By Löwdin's projections, Cl1's p orbital along the axis of Vzz holds 1.23 electrons, and the two across it 1.92 each on average; Cl2's p orbital along the axis of Vzz holds 1.23 electrons, and the two across it 1.92 each on average. These counts move charge from anions to cations, so they compare only between sites with like neighbours, and to about 0.03 electron. In our tests such counts followed large changes of a gradient, but not always those of about 10%.", "Where the asymmetry is near 1, Vzz's sign and axis say little.", "The remaining notes are on the crystal's structure and ground state.", "In our tests on crystals of molecules, so narrow a gap in r²SCAN+rVV10 was typically 25 to 40% narrower than HSE06's, which may itself be too narrow."]}, "run_times": {"this_property": ["r²SCAN+rVV10 single point with electric field gradients (38 atoms, 100 k-points): 22 s on 16 vCPUs (AMD EPYC).", "r²SCAN+rVV10 single point (38 atoms, 100 k-points): 28 s on 16 vCPUs (AMD EPYC).", "Together these used 13 vCPU-minutes."]}}